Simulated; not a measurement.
{"formula": "MgFeSnF6", "space_group": "C2", "property": "magnetic ground state among collinear orders", "method": {"name": "r²SCAN+U (U = 2.5 eV on Fe)", "program": "dft", "known_error": "On oxides and halides with a U in our tests, it told rightly whether a magnet has a net moment or is an antiferromagnet in 158 of 184, missed measured ordered moments by 0.3 μB on average, and gave an order to 10 of 11 that really have none. Its competing phases and elements may have used one too. Put on one zero, their energies agreed within 0.13 meV per atom in nine of ten, but about one magnetic run in fifty ended in another state."}, "notes": ["The moments are spins alone, and a site's is that within a sphere whose radius is about 0.4 of its atom's shortest bond.", "A label such as F2 counts that element's sites, in the structure's order.", "The values with spin–orbit coupling rest on a further run, with no atom moved and the spins started along c. All the others leave it out.", "In our tests on five chlorides and bromides, the gap in r²SCAN with a U was up to 1.5 eV too narrow. We have tested no fluoride, whose gap may be several eV too narrow."], "caution": "Some of these results are doubtful; see the notes after them.", "values": {"magnetic_order": "ferromagnetic", "kind_of_order_is_decided_in_this_method": false, "net_moment_μB_per_formula_unit": 4.0, "magnetisation_T": 0.37, "site_moments_μB": {"Fe": 3.42, "F2": 0.04}, "with_spin_orbit": {"sizes_of_spin_moments_μB": {"Fe": 3.42}, "net_spin_moment_μB_per_formula_unit": 4.0}, "without_it_on_the_same_k_points": {"sizes_of_spin_moments_μB": {"Fe": 3.42}, "net_spin_moment_μB_per_formula_unit": 4.0}, "list_of_orders": [{"order": "spins opposed in all of the Fe–Fe pairs at 5.06 Å, none at 5.29 Å and none at 5.44 Å", "energy_meV_per_magnetic_atom": -0.2}, {"order": "spins opposed in all of the Fe–Fe pairs at 5.06 Å, none at 5.29 Å and all at 5.44 Å", "energy_meV_per_magnetic_atom": -0.2}, {"order": "spins opposed in all of the Fe–Fe pairs at 5.06 Å, all at 5.29 Å and half at 5.44 Å", "energy_meV_per_magnetic_atom": -0.2}, {"order": "spins opposed in half of the Fe–Fe pairs at 5.06 Å, all at 5.29 Å and half at 5.44 Å", "energy_meV_per_magnetic_atom": -0.1}, {"order": "parallel spins", "energy_meV_per_magnetic_atom": 0}]}, "structure": {"cell": {"a": 5.291, "b": 9.518, "c": 5.058, "beta": 90.66}, "sites": [["Mg", "2a", 0, 0, 0], ["Fe", "2a", 0, 0.6723, 0], ["Sn", "2b", 0, 0.3463, 0.5], ["F", "4c", 0.1392, 0.8454, 0.7853], ["F", "4c", 0.1816, 0.1454, 0.798], ["F", "4c", 0.1842, 0.5092, 0.7716]], "relaxed_in": "r²SCAN+U (U = 2.5 eV on Fe)", "starting_structure": "a calculated one from the Alexandria database"}, "ground_state": {"method": "r²SCAN+U", "program": "dft", "energy_above_hull_meV_per_atom": 68}, "notes_on_the_results": {"notes": ["By their coarse meshes of k-points, the list's energies can be several meV off.", "The lowest orders that were compared lie within 1 meV per magnetic atom of each other, so in this method the crystal would order only below about 10 K, if at all, unless other pairs of spins couple more strongly.", "The magnetic order is undecided, since the lowest states are too close to rank with confidence. One of them has opposed spins and no net moment, and the values are for another.", "No state is clearly lower than this one, of those found from eight collinear starts. The list's distances and energies, per Fe, are from rougher runs with fewer k-points, on the structure relaxed from parallel spins. With the full k-points, and relaxed only where that promised a gain, the best other state lies 0.2 meV per Fe lower. That is so slight that parallel spins are shown by convention. The gap depends on the order: in r²SCAN+U and on the same k-points, another state, with opposed spins and no net moment, has a gap that is 0.09 eV wider. The list leaves out further states, from 0.0 up.", "The electrons with a U may settle in several states, and this is the lowest that a search found in this cell."]}}